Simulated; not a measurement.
{"formula": "GdTaSi", "space_group": "P4/nmm", "property": "Mössbauer parameters", "of": {"nucleus": "155Gd"}, "method": {"name": "r²SCAN", "program": "dft", "known_error": "In our tests its isomer shifts missed 17 measured ones by 0.02 mm/s on average, of a range of 0.7."}, "notes": ["The parameters are for atoms at rest. Velocities are for the γ ray of 86.5 keV. The coupling is eQVzz, for the ground level's tabulated quadrupole moment Q of +1270 mb (Stone, IAEA, INDC(NDS)-0833, 2021).", "The isomer shift is against a source in SmPd₃, from the density at the nucleus by a straight line that is fitted to the measured shifts of 17 sites. Thirteen of those sites are in closely related silicides, and none is in an oxide. In our tests on three metals, Vzz was 0.4 to 1.6 times the measured one.", "Spin–orbit coupling is left out, which can move the gradients at and beside Gd and Ta. In our tests it moved some heavy elements' by next to nothing, and Bi's in Bi₂Se₃ by over half.", "The gradients are those of the magnetic state, whose order, uneven filling of the orbitals or slight distortion can give a site a gradient or an asymmetry that the structure's symmetry forbids.", "The remaining notes are on the crystal's structure and ground state.", "r²SCAN can choose the wrong magnetic order in a metal."], "values": {"sites": {"Gd": {"isomer_shift_mm_per_s": 0.41, "quadrupole_coupling_mm_per_s": -3.54, "Vzz_1e21_V_per_m2": -8.04, "asymmetry": 0, "Vzz_axis": "along c (towards a neighbouring Si)"}}}, "structure": {"origin_choice": 2, "cell": {"a": 3.985, "c": 7.942}, "sites": [["Gd", "2c", 0.25, 0.25, 0.3549], ["Ta", "2a", 0.75, 0.25, 0], ["Si", "2c", 0.25, 0.25, 0.7696]], "relaxed_in": "r²SCAN", "starting_structure": "a calculated one from the Alexandria database"}, "ground_state": {"method": "r²SCAN", "program": "dft", "energy_above_hull_meV_per_atom": 0, "magnetic_order": "ferromagnetic"}, "notes_on_the_results": {"notes": ["No hyperfine field is given, since in our tests at Eu and Gd its contact part was 3 to 8 times the whole measured field."]}, "run_times": {"this_property": ["r²SCAN single point with electric field gradients, 2 runs (6 atoms, spin-polarised): 36 s (1,440 k-points) and 60 s (3,150 k-points) on 16 vCPUs (Intel Xeon)."]}}